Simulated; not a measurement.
{"formula": "Ba2Au5Ga3", "space_group": "P-4m2", "property": "orbital make-up of the electronic states", "method": {"name": "r²SCAN, with Löwdin's projections of the states", "program": "our DFT code", "known_error": "In our tests on 61 crystals, our DFT code and VASP agreed within 0.05 eV on a centre and 1 point on a share nine times in ten, but another choice of orbitals often changes a share by 10 to 60% of itself, and typically moves a centre by 0.1 eV, or by 0.3 for an early metal's d and 0.7 for a metal's p."}, "notes": ["Our DFT code projects the states on free atoms' orbitals, made orthogonal by Löwdin's method, and our own script averages over energy, so counts and shares are approximate.", "A shell's centre is the mean energy of the middle 80% of its filled states, over all its element's atoms, and its marks are the means around their 10% and 90% points. Its count includes its share of the bonds, so a formally empty shell has one too.", "Energies are from the Fermi level, and states are counted down to −12 eV, or −17 for Ba 5p, Ga 4s and Ga 4p. A shell may have gaps between its marks, so its centre is a mean and needn't be a level. Weight in a distant band can pull a mark far out, and the centre too.", "Densities of states are of both spins, and are converged to about 5%, except beside narrow peaks and in dips. Those at the Fermi level are averaged over about 0.1 eV, so beside a steep edge they take in its tail.", "The rest of the states lies in shells that aren't named, such as most elements' outer s, or in no orbital, as between the atoms. Most metals' empty p shells aren't projected on, so their neighbours' counts and shares take in part of that weight.", "The empty d shell of Ba is projected on for the shares, and not for the counts.", "The d shell of Ba is wide enough to take in part of the neighbours' states, so its weight at the Fermi level can be too high.", "These states are calculated without spin–orbit coupling, which would split Au 5d and Ba 5p."], "structure": {"cell": {"a": 4.585, "c": 11.082}, "sites": [["Ba", "2g", 0, 0.5, 0.2413], ["Au", "1a", 0, 0, 0], ["Au", "1b", 0.5, 0.5, 0], ["Au", "1c", 0.5, 0.5, 0.5], ["Au", "2g", 0, 0.5, 0.8484], ["Ga", "1d", 0, 0, 0.5], ["Ga", "2g", 0, 0.5, 0.6191]], "relaxed_in": "r²SCAN", "starting_structure": "a calculated one from the Alexandria database"}, "values": {"filled_shells": {"Ba 5p": {"electrons_per_atom": 6.0, "centre_eV": -13.62, "lower_mark_eV": -13.8, "upper_mark_eV": -12.9}, "Au 5d": {"electrons_per_atom": 9.7, "centre_eV": -4.43, "lower_mark_eV": -5.6, "upper_mark_eV": -2.9}, "Ga 4s": {"electrons_per_atom": 1.3, "centre_eV": -6.37, "lower_mark_eV": -9.0, "upper_mark_eV": -2.0}, "Ga 4p": {"electrons_per_atom": 2.4, "centre_eV": -3.08, "lower_mark_eV": -7.8, "upper_mark_eV": -0.4}}, "states_at_the_fermi_level_per_eV_per_atom": 0.33, "mean_states_per_eV_per_atom_in_ranges_from_the_fermi_level": {"−1.5 to 0 eV": 0.36, "−0.3 to 0 eV": 0.32, "0 to 0.3 eV": 0.3, "0 to 1.5 eV": 0.43}, "shares_at_the_fermi_level_percent": {"Ga 4p": 38, "Ba 5d": 20, "Au 5d": 11, "Ga 4s": 5, "the rest": 26}, "states_at_the_fermi_level_per_eV_per_atom_of_its_element": {"Ba 5d": 0.33, "Au 5d": 0.07, "Ga 4s": 0.05, "Ga 4p": 0.42}}, "ground_state": {"method": "r²SCAN", "program": "our DFT code", "energy_above_hull_meV_per_atom": 53, "magnetic_order": "none"}, "notes_on_the_results": {"notes": ["Within 1.5 eV of the Fermi level the density of states, per eV and atom and averaged over about 0.1 eV, is highest (0.62) at +0.85 eV. Within 1.5 eV of the Fermi level it is lowest (0.26) at +0.45 eV.", "The remaining notes are on the crystal's structure and ground state.", "Another structure of this formula, one from Alexandria in space group Ibam, lies 40 meV per atom below the crystal."]}, "run_times": {"this_property": ["Our DFT code, r²SCAN single point with density of states, 2 runs (10 atoms, 256 k-points, 1,176-point k-mesh for the density of states): 49 to 71 s each on 16 vCPUs (Intel Xeon).", "Of these, the runs added for the analysis of the shells (methods run: r²SCAN) used 13 vCPU-minutes.", "Of these, the runs added for the analysis of the Fermi level (methods run: r²SCAN) used 19 vCPU-minutes.", "A calculation may also rest on runs that weren't added for it."]}}